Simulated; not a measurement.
{"material": "amorphous SiO₂/largely crystalline HfO₂ with an oxide layer of 50% Al and 50% Mg, at 3.6×10¹⁴ cations/cm²", "family": "thinner and thicker dipole layers between amorphous silica and largely crystalline hafnia", "design": {"dopant": "Mg", "codopant": "Al", "share": 50, "cations": 4}, "added_cations_1e14_per_cm2": {"Al": 1.81, "Mg": 1.81}, "method": "Learned potentials made this structure. NEP89 quenched the two films, and PET-MAD relaxed them, and then, with every mass set to 25 u, melted the middle of the stack at 5000 K, held it at 3200 K for 4.5 ps, cooled it to 1400 K in 9 ps and then to 100 K, and relaxed it. r²SCAN at 500 eV (PAW, Γ point, dipole correction) then relaxed it for up to 12 steps, towards 0.12 eV/Å. Atoms tagged 0 stayed where the potentials put them, and those tagged 2 moved as one body. The undoped stacks' and crystalline oxides' values were calculated beforehand in the DFT code, with the same PAW files. A threshold shift is the vacuum step of a blank, which is the same stack with a layer of HfO₂, less this stack's. The blank's layer has as many cations as this one. What HSE06 adds to the blank is taken from a blank with eight. No cell was tested for whether bonds still join the silica to the hafnia.", "check_against_measurements": "At this dose the method failed its check. With La, Al and Y, mean shifts from the blank were 0.165 V off, where predicting no shift gives 0.166, though the three came out in the measured order. From the stack with no layer, which wasn't the check's zero, they were 0.05 V off. The measured values were interpolated or scaled from other doses, and the other elements and quantities are unchecked at this one. Measured with Al alone, in other stacks: +40 mV for each 10¹⁴/cm² (Suarez-Segovia et al., IEEE Electron Device Letters), and +0.12 V for 0.56 nm of its oxide (Zheng et al., IEEE Transactions on Electron Devices, 2022). Measured with Mg alone, in other stacks: −0.2 V (Ritzenthaler et al., ICICDT 2015) and −0.5 V (Sato et al., VLSI Symposium 2008), both at unknown doses.", "limits": "There is no silicon channel, gate metal or fixed charge, and the layer was put at the interface by hand. The potentials have no explicit long-range electrostatics. PET-MAD's energies favour large dipoles more than r²SCAN's do, so it probably exaggerates differences between layers. The slab's free faces can set its gap. The melt's height is fixed by an assumed volume for each oxide, which the added thickness mostly repeats.", "note": "This is one small glass. Its step scatters from glass to glass by 0.6 to 1.2 V, depending on the layer, so only the mean of many is a prediction. A state's shares are as the DFT code divides it among the atoms, and another division would give other shares.", "zero_of_the_shifts": "The blank only adds HfO₂ to HfO₂, which should shift nothing, yet its vacuum step lies 0.21 ± 0.05 V from that of the stack with no layer, for an unknown cause. So the zero of these shifts is unsure by about that much, and those from the blank were mostly more negative than the measured ones. This layer's mean shift is negative from the blank and positive from the stack with no layer, so the calculation doesn't show which way it moves a threshold.", "threshold_shift_of_all_cells_V": {"mean": -0.054, "standard_error": 0.075, "cells": 126, "mean_from_the_stack_with_no_layer": 0.156}, "r2SCAN": {"vacuum_step_hafnia_less_silica_eV": -1.506, "slab_gap_eV": 4.084, "highest_filled_state_shares": {"O": 0.96, "Si": 0.0, "Hf": 0.04, "Al": 0.0, "Mg": 0.0}, "lowest_empty_state_shares": {"O": 0.41, "Si": 0.0, "Hf": 0.59, "Al": 0.0, "Mg": 0.0}, "threshold_shift_V": -0.004, "largest_force_left_eV_per_angstrom": 0.074, "dopants": {"Al": {"effective_coordination_number": 3.88, "oxygen_bond_angstrom": 1.771, "share_of_its_oxygens_on_Si": 0.62, "share_of_its_oxygens_on_Hf": 0.62}, "Mg": {"effective_coordination_number": 3.4, "oxygen_bond_angstrom": 1.942, "share_of_its_oxygens_on_Si": 0.8, "share_of_its_oxygens_on_Hf": 0.4}}, "Si_O_Si_bridges": 41, "oxygens_on_one_Si": 14, "O_O_bonds": 0}, "structure_from_the_learned_potentials": {"cell_angstrom": [10.5, 10.5, 28.0], "elements": "O O O O O O Si O Si Si Si O O O O O Si Si Si O O O O O O Si Si Si O O O Si O O O O Si O O O O Si O O O O Si Si O O Si Si O O Si O O O O O Si Si Si Si O O O Si O O O Si O O Hf O O Hf O Hf O O O Hf O Hf O O O O Hf O Hf Hf Hf Hf O O O O O O Hf O O O Hf O Hf O O O O Hf O O Hf Hf O O O Hf O O Hf O Hf O O O Hf Hf O O O Hf Hf O O O O Hf O O Al O O Al O Mg Mg O O", "tags": "101110011011010001010010011000100001011110010000100011110011111001010101211122122221221112212111211211222111121122221212211221122111221221112221111111111", "positions_angstrom": [[8.153, 2.732, 10.047], [5.072, 6.774, 6.73], [5.697, 6.048, 10.158], [7.92, 4.897, 11.729], [2.07, 8.488, 11.613], [7.881, 7.636, 6.393], [1.552, 8.604, 6.736], [4.942, 8.506, 10.627], [4.27, 5.337, 10.024], [4.148, 9.952, 6.568], [4.629, 9.796, 11.565], [3.268, 6.111, 11.041], [2.979, 3.093, 6.638], [3.404, 2.382, 12.76], [3.766, 5.393, 8.46], [9.77, 1.144, 8.825], [4.413, 2.364, 6.869], [9.011, 6.986, 15.092], [8.202, 1.289, 9.229], [4.361, 3.802, 10.62], [1.189, 4.68, 8.219], [5.832, 3.13, 6.561], [1.41, 0.584, 12.148], [2.469, 7.542, 7.6], [9.342, 5.638, 5.672], [1.909, 6.911, 11.288], [2.071, 1.508, 13.262], [9.357, 4.074, 6.119], [6.7, 7.83, 8.585], [0.802, 9.751, 7.599], [1.008, 6.778, 9.979], [0.252, 5.694, 9.08], [4.373, 0.968, 6.021], [9.897, 6.681, 8.08], [2.63, 5.498, 6.137], [7.497, 7.803, 11.091], [3.447, 0.871, 9.022], [6.097, 10.136, 12.226], [0.491, 9.829, 10.127], [6.1, 2.147, 11.853], [1.074, 6.229, 12.508], [7.42, 2.819, 6.841], [1.883, 1.278, 8.839], [5.092, 4.156, 13.183], [0.444, 3.66, 6.031], [4.423, 2.023, 8.458], [1.805, 4.212, 6.763], [0.62, 0.262, 8.839], [3.888, 9.814, 13.011], [3.784, 10.035, 8.161], [9.432, 7.019, 6.54], [6.34, 7.835, 7.007], [2.475, 0.638, 14.625], [9.86, 4.802, 10.064], [6.258, 7.598, 10.151], [1.833, 7.848, 14.461], [8.34, 2.939, 5.433], [7.462, 1.465, 7.774], [7.785, 3.367, 14.404], [3.925, 0.452, 10.566], [4.772, 3.076, 12.004], [8.884, 3.865, 10.955], [1.387, 6.315, 14.114], [3.541, 6.37, 7.185], [8.438, 3.956, 7.517], [7.535, 0.323, 10.307], [2.795, 9.296, 5.863], [7.074, 0.809, 11.814], [5.598, 9.187, 6.443], [10.108, 9.095, 12.494], [0.24, 7.899, 5.996], [0.882, 9.608, 11.658], [7.764, 3.105, 20.549], [2.69, 2.805, 16.381], [2.833, 6.501, 18.416], [8.977, 8.59, 14.9], [7.764, 10.106, 20.55], [3.926, 1.351, 21.046], [1.164, 2.627, 14.03], [1.26, 6.6, 22.141], [7.808, 1.353, 22.506], [10.292, 6.602, 20.747], [10.292, 3.102, 20.749], [9.501, 2.99, 18.102], [2.555, 4.851, 22.517], [1.261, 3.1, 22.142], [7.977, 6.388, 14.004], [5.287, 4.062, 15.932], [9.284, 1.12, 18.949], [7.808, 4.853, 22.504], [6.515, 3.1, 22.136], [4.239, 9.637, 16.021], [9.178, 4.851, 21.034], [2.752, 3.056, 18.39], [3.757, 3.703, 14.824], [8.033, 0.292, 17.42], [0.114, 1.351, 22.562], [2.501, 5.22, 14.53], [9.743, 3.106, 12.114], [5.368, 1.35, 22.567], [6.294, 10.098, 17.96], [4.97, 1.676, 14.858], [1.261, 10.1, 22.142], [0.114, 4.852, 22.563], [2.514, 6.604, 20.56], [7.607, 2.359, 17.518], [9.508, 2.411, 13.917], [9.229, 4.82, 18.857], [6.609, 2.51, 15.719], [10.29, 10.1, 20.751], [0.949, 2.159, 18.189], [3.895, 1.461, 18.826], [5.039, 10.101, 20.754], [6.515, 6.6, 22.135], [2.555, 1.354, 22.518], [5.368, 8.35, 22.567], [4.381, 10.118, 18.075], [9.178, 1.351, 21.034], [1.203, 5.397, 18.091], [2.513, 3.105, 20.559], [7.765, 6.605, 20.549], [10.033, 6.587, 18.226], [3.807, 8.401, 18.887], [2.556, 8.353, 22.516], [3.927, 8.35, 21.044], [9.539, 8.489, 18.917], [2.479, 8.533, 16.141], [5.368, 4.85, 22.567], [7.807, 8.352, 22.504], [9.985, 2.78, 16.127], [0.503, 9.913, 18.602], [1.043, 1.404, 16.077], [0.114, 8.35, 22.564], [5.039, 3.101, 20.754], [1.23, 8.007, 17.809], [6.515, 10.1, 22.136], [9.178, 8.351, 21.034], [10.432, 6.169, 14.805], [10.107, 10.432, 16.952], [7.575, 0.696, 15.579], [5.039, 6.6, 20.752], [3.926, 4.85, 21.046], [2.513, 10.107, 20.56], [3.752, 4.768, 18.857], [9.245, 9.901, 13.805], [8.857, 6.672, 16.681], [8.315, 0.809, 12.901], [4.219, 0.119, 14.532], [10.275, 0.626, 14.522], [6.949, 4.848, 13.413], [8.603, 6.746, 12.108], [2.136, 10.367, 17.306], [3.439, 6.955, 16.621]]}, "structure_after_r2SCAN": {"cell_angstrom": [10.5, 10.5, 28.0], "elements": "O O O O O O Si O Si Si Si O O O O O Si Si Si O O O O O O Si Si Si O O O Si O O O O Si O O O O Si O O O O Si Si O O Si Si O O Si O O O O O Si Si Si Si O O O Si O O O Si O O Hf O O Hf O Hf O O O Hf O Hf O O O O Hf O Hf Hf Hf Hf O O O O O O Hf O O O Hf O Hf O O O O Hf O O Hf Hf O O O Hf O O Hf O Hf O O O Hf Hf O O O Hf Hf O O O O Hf O O Al O O Al O Mg Mg O O", "tags": "101110011011010001010010011000100001011110010000100011110011111001010101211122122221221112212111211211222111121122221212211221122111221221112221111111111", "positions_angstrom": [[8.137, 2.733, 10.017], [5.072, 6.774, 6.73], [5.702, 6.028, 10.146], [7.884, 4.858, 11.693], [2.063, 8.451, 11.598], [7.881, 7.636, 6.393], [1.552, 8.604, 6.736], [4.921, 8.479, 10.589], [4.276, 5.32, 10.017], [4.148, 9.952, 6.568], [4.608, 9.758, 11.536], [3.286, 6.087, 11.05], [2.979, 3.093, 6.638], [3.362, 2.334, 12.702], [3.766, 5.393, 8.46], [9.77, 1.144, 8.825], [4.413, 2.364, 6.869], [8.951, 6.914, 15.024], [8.202, 1.289, 9.229], [4.35, 3.78, 10.591], [1.189, 4.68, 8.219], [5.832, 3.13, 6.561], [1.38, 0.533, 12.101], [2.469, 7.542, 7.6], [9.342, 5.638, 5.672], [1.916, 6.875, 11.269], [2.032, 1.46, 13.211], [9.357, 4.074, 6.119], [6.7, 7.83, 8.585], [0.802, 9.751, 7.599], [1.042, 6.768, 9.944], [0.252, 5.694, 9.08], [4.373, 0.968, 6.021], [9.897, 6.681, 8.08], [2.63, 5.498, 6.137], [7.483, 7.799, 11.084], [3.447, 0.871, 9.022], [6.073, 10.093, 12.198], [0.483, 9.789, 10.093], [6.068, 2.105, 11.82], [1.051, 6.171, 12.45], [7.42, 2.819, 6.841], [1.883, 1.278, 8.839], [5.049, 4.098, 13.157], [0.444, 3.66, 6.031], [4.423, 2.023, 8.458], [1.805, 4.212, 6.763], [0.62, 0.262, 8.839], [3.865, 9.752, 12.976], [3.784, 10.035, 8.161], [9.432, 7.019, 6.54], [6.34, 7.835, 7.007], [2.429, 0.584, 14.57], [9.854, 4.818, 10.072], [6.251, 7.581, 10.141], [1.747, 7.777, 14.414], [8.34, 2.939, 5.433], [7.462, 1.465, 7.774], [7.725, 3.295, 14.339], [3.919, 0.437, 10.558], [4.737, 3.032, 11.968], [8.873, 3.851, 10.932], [1.324, 6.238, 14.06], [3.541, 6.37, 7.185], [8.438, 3.956, 7.517], [7.52, 0.311, 10.282], [2.795, 9.296, 5.863], [7.041, 0.769, 11.784], [5.598, 9.187, 6.443], [10.085, 9.034, 12.443], [0.24, 7.899, 5.996], [0.862, 9.554, 11.622], [7.614, 3.022, 20.464], [2.623, 2.723, 16.324], [2.737, 6.418, 18.335], [8.95, 8.518, 14.832], [7.613, 10.023, 20.465], [3.775, 1.268, 20.961], [1.118, 2.569, 13.976], [1.11, 6.517, 22.056], [7.657, 1.27, 22.422], [10.142, 6.519, 20.663], [10.141, 3.019, 20.665], [9.43, 2.914, 18.031], [2.404, 4.768, 22.433], [1.11, 3.017, 22.057], [7.904, 6.336, 13.947], [5.214, 3.982, 15.901], [9.198, 1.036, 18.872], [7.657, 4.769, 22.42], [6.364, 3.016, 22.051], [4.152, 9.554, 15.98], [9.027, 4.768, 20.949], [2.654, 2.988, 18.321], [3.696, 3.632, 14.782], [7.944, 0.22, 17.342], [-0.036, 1.268, 22.477], [2.433, 5.144, 14.475], [9.726, 3.07, 12.075], [5.217, 1.267, 22.482], [6.195, 10.028, 17.864], [4.905, 1.605, 14.819], [1.11, 10.016, 22.057], [-0.037, 4.769, 22.479], [2.363, 6.521, 20.475], [7.544, 2.286, 17.438], [9.467, 2.354, 13.869], [9.124, 4.738, 18.781], [6.547, 2.453, 15.654], [10.14, 10.017, 20.666], [0.858, 2.09, 18.118], [3.79, 1.388, 18.753], [4.888, 10.017, 20.67], [6.364, 6.516, 22.05], [2.404, 1.271, 22.434], [5.217, 8.266, 22.482], [4.287, 10.043, 18.021], [9.027, 1.268, 20.949], [1.109, 5.301, 18.016], [2.362, 3.022, 20.474], [7.614, 6.521, 20.464], [9.94, 6.498, 18.166], [3.703, 8.318, 18.809], [2.405, 8.27, 22.431], [3.776, 8.267, 20.96], [9.427, 8.404, 18.838], [2.392, 8.452, 16.089], [5.217, 4.767, 22.482], [7.656, 8.269, 22.419], [9.922, 2.71, 16.061], [0.391, 9.823, 18.538], [0.981, 1.32, 16.026], [-0.037, 8.266, 22.479], [4.888, 3.017, 20.67], [1.134, 7.919, 17.747], [6.364, 10.016, 22.051], [9.028, 8.267, 20.949], [10.357, 6.074, 14.72], [10.022, 10.346, 16.886], [7.495, 0.627, 15.503], [4.888, 6.516, 20.668], [3.775, 4.767, 20.961], [2.362, 10.024, 20.475], [3.651, 4.691, 18.79], [9.213, 9.837, 13.744], [8.792, 6.586, 16.608], [8.291, 0.759, 12.854], [4.161, 0.045, 14.502], [10.235, 0.561, 14.466], [6.899, 4.791, 13.361], [8.567, 6.687, 12.066], [2.042, 10.289, 17.258], [3.334, 6.862, 16.541]]}, "run_times": ["melt and quench of 2 cells with the learned potential PET-MAD, 64 runs (153 atoms): 1,910 to 5,342 s each on 4 vCPUs (AMD EPYC, Intel Xeon).", "r²SCAN relaxation, 128 runs (153 atoms): 105 to 599 s each on 16 vCPUs (AMD EPYC, Intel Xeon).", "HSE06 single point, 3 runs (153 atoms): 315 to 392 s each on 16 vCPUs (AMD EPYC)."]}